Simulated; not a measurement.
{"formula": "BaPtAgBi2", "space_group": "P4/nmm", "property": "optical response and colour of a metal", "method": {"name": "r²SCAN+rVV10", "program": "dft", "known_error": "In our tests on 21 metals, its reflectance near 633 nm missed the measured one by 4 percentage points in the median, but by 19 to 28 in copper, TiN and AuAl₂, and in an earlier test by 38 in VN."}, "notes": ["The spectrum is that of independent particles, without local fields or spin–orbit coupling. The free electrons' damping isn't calculated, but taken as 0.1 eV. The transitions between bands are smeared by 0.1 eV, and their lifetimes, which would smooth peaks and dips, are left out.", "A reflectance is a flat surface's at normal incidence, and the colour is that of its mirror reflection in daylight. They and ε are means over polarisations. The film is free-standing and has that mean ε, and the sunlight is AM1.5G. The sphere is far smaller than the wavelength, and a value for a range is a mean over photon energy. The dip is the lowest clear local minimum from 390 to 750 nm, and its place is only rough.", "r²SCAN+rVV10 puts the filled d bands of Ag too high, so any transitions from them begin too low, in a true metal by some tenths of an eV.", "The lowest plasmon is taken as the first energy at which ε₁ rises through zero with an ε₂ under 2, or under 5 if that zero is sharp. The strongest peak of energy loss can lie far higher. Over 8 eV ε₁ often grazes zero, so the plasmon can be many eV wide, and another zero could have counted. Its energy hasn't been tested against measurement."], "structure": {"origin_choice": 2, "cell": {"a": 4.915, "c": 11.289}, "sites": [["Ba", "2c", 0.25, 0.25, 0.2516], ["Pt", "2c", 0.25, 0.25, 0.617], ["Ag", "2a", 0.75, 0.25, 0], ["Bi", "2b", 0.75, 0.25, 0.5], ["Bi", "2c", 0.25, 0.25, 0.8592]], "relaxed_in": "r²SCAN+rVV10", "starting_structure": "a calculated one from the Open Quantum Materials Database"}, "values": {"unscreened_plasma_energy_of_free_electrons_eV": 3.55, "least_unscreened_plasma_energy_over_polarisations_eV": 2.52, "polarisation_of_plasmon_and_onset": "across c", "lowest_plasmon_eV": 10.96, "interband_onset_eV": null, "reflectance_percent": {"450 nm": 44, "550 nm": 43, "633 nm": 39, "650 nm": 39}, "permittivity_at_633_nm": {"ε1": 3.8, "ε2": 11}, "dip_in_reflectance": {"wavelength_nm": 650, "reflectance_percent": 39}, "interband_ε2": {"0.5 eV": 42, "0.75 eV": 36, "1 eV": 23, "1.25 eV": 18, "1.5 eV": 17, "2 eV": 11, "3 eV": 13, "5 eV": 7.9}, "colour_CIELAB": {"L*": 71, "a*": -2, "b*": -1, "C*": 2}, "sunlight_absorbed_by_an_opaque_piece_percent": 48, "daylight_through_a_10_nm_film_percent": 33, "width_of_hyperbolic_range_eV": 0.0, "absorption_of_a_small_sphere_in_water_um2_per_um3": {"400 to 700 nm": 17, "700 to 1350 nm": 8.3}, "mean_interband_ε2_from_800_to_2500_nm": 26}, "ground_state": {"method": "r²SCAN+rVV10", "program": "dft", "energy_above_hull_meV_per_atom": 0, "magnetic_order": "none"}, "notes_on_the_results": {"notes": ["The free electrons' plasma energy is 3.55 eV (4.0 across c and 2.5 along c). The plasmon is given for light polarised across c, where the crystal conducts best. That polarisation's ε₁ first rises through zero at 1.76 eV, but with an ε₂ of 11 that is too damped to count as a plasmon. The lowest zero that is sharp, or has little loss, is the plasmon at 10.96 eV.", "Up to 8 eV, the mean ε₂ of the transitions between bands has a local peak of 13 at 2.3 eV. For light polarised across c, the ε₂ of the transitions between bands is already over 1 at 0.3 eV, the lowest energy that is looked at, so no onset is given. A clear window, in which it stays under 1 just above the plasmon, is looked for only where the plasmon lies under 5 eV.", "Between 0.5 and 5 eV, a small sphere of it in water absorbs with its most prominent peak at 1.80 eV, where its cross-section for each volume is 16 μm² per μm³ and ε is −0.91 + 11i for the polarisation that absorbs most. By 5 eV that cross-section has risen further, to 59. The sphere's plasmon needs ε₁ near −3.5 and a small ε₂.", "From 0.41 eV to 0.86 eV, ε₁ is negative for one polarisation and positive for another, and that is the widest of several such stretches. But to count as hyperbolic it has to be larger in size than ε₂ in both, and no such range is 0.05 eV wide. Within that stretch it comes nearest at 0.68 eV, where ε is −23 + 38i across c and 15 + 37i along c.", "The remaining notes are on the crystal's structure and ground state.", "The crystal's relaxation began in space group P2_1/m with 10 atoms in the primitive cell, and ended within 0.03 Å of the higher symmetry of space group P4/nmm."]}, "run_times": {"this_property": ["r²SCAN+rVV10 single point with independent-particle optics (10 atoms, 252 k-points, 126-point k-mesh for the optics, 173 bands, k·p interpolation between the k-points): 43 s on 16 vCPUs (AMD EPYC)."]}}